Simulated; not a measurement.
{"formula": "AgAlSe2", "space_group": "I-42d", "property": "point defect", "of": {"defect": "Al vacancy"}, "method": {"name": "r²SCAN supercell at one k-point, searched from several starting structures in PBEsol, corrected for its size, and set against HSE06's band edges", "program": "VASP 6.6.1, with our DFT code for the band edges and the permittivity, our DFT code for the search for higher spins, and pydefect 0.10.1 for the correction", "known_error": "This sort of defect wasn't checked systematically, but donors' levels deeper than 0.1 eV were 0.4 eV from measured ones on average, and anion vacancies' 0.6 eV; formation energies were 0.5 eV off for Schottky and Frenkel pairs, nearly all in halides, and a like calculation of neutral oxygen vacancies was 0.8 eV off."}, "notes": ["Charges from +3 to −3 were calculated, in a supercell of 48 atoms whose images lie 11.0 Å apart. There, at one mean-value k-point, away from Γ, VASP relaxed 41 defect structures with PBEsol, and then, with r²SCAN, the best at each charge that the defect held. A relaxation stops, often at its first step in the second functional, once it is predicted to gain under 4 meV more in the first or 8 meV in the second, and that gain is counted. One that runs out of steps may have up to 50 meV left. The size correction (after Kumagai and Oba) uses a static permittivity of 8.2 to 8.6 by axis.", "The remaining notes are on the crystal's structure and ground state.", "r²SCAN puts Cu's and Ag's filled d levels too high, so such a compound's gap is typically 0.6 to 1.1 eV too narrow, and can close."], "caution": "Some of these results are doubtful; see the notes after them.", "structure": {"cell": {"a": 6, "c": 10.939}, "sites": [["Ag", "4a", 0, 0, 0], ["Al", "4b", 0, 0, 0.5], ["Se", "8d", 0.2876, 0.25, 0.125]], "relaxed_in": "r²SCAN", "starting_structure": "a measured one from the Crystallography Open Database"}, "values": {"host_band_gap_eV": 2.31, "stable_charges": null, "transition_levels": [{"charges": "+2/+1", "above_valence_band_eV": null, "below_conduction_band_eV": null}, {"charges": "+1/0", "above_valence_band_eV": null, "below_conduction_band_eV": null}, {"charges": "0/-1", "above_valence_band_eV": null, "below_conduction_band_eV": null}, {"charges": "-1/-2", "above_valence_band_eV": null, "below_conduction_band_eV": null}, {"charges": "-2/-3", "above_valence_band_eV": 1.73, "below_conduction_band_eV": 0.58}], "formation_energy_with_fermi_level_at_valence_band_top_eV": {"+2": 1.71, "+1": null, "0": null, "-1": null, "-2": 4.2, "-3": 5.92}, "formation_energy_with_fermi_level_in_mid_gap_eV": null, "growth_for_these_energies": {"favours_the_defect": "most", "chemical_potentials_from_elements_at_0_K_eV": {"Al": -2.7}, "in_equilibrium_with": ["solid AgSe₂ (structure by analogy)"]}, "opposite_growth": {"chemical_potentials_from_elements_at_0_K_eV": {"Al": -1.17}, "in_equilibrium_with": ["elemental Ag", "solid Al₂Se₃ from the Materials Project"], "adds_to_formation_energy_eV": 1.53}, "unpaired_electrons": {"+2": 1, "+1": null, "0": 3, "-1": null, "-2": null, "-3": 0}}, "ground_state": {"method": "r²SCAN", "program": "our DFT code", "energy_above_hull_meV_per_atom": 0, "magnetic_order": "none"}, "notes_on_the_results": {"notes": ["Aligned by the mean electrostatic potential, HSE06's valence-band top lies 0.42 eV below r²SCAN's, and its conduction-band bottom 0.12 eV above r²SCAN's, whose gap is 1.77 eV with the supercell's settings. Unless it is said below, a deep level stays put while those edges move, so its depth changes by that edge's shift.", "It isn't clear whether one of its orbitals shifts with a band edge from r²SCAN to HSE06, which leaves its donor level and its acceptor level unsettled.", "At a charge of −3, its 4 nearest Se (at first 2.40 Å away) move about 0.15 Å inwards. At a charge of −2, with one unpaired electron and 49% of the atoms' spin on four Se, its 4 nearest Se (at first 2.40 Å away) move about 0.1 Å inwards. At a charge of −1, with two unpaired electrons and 48% of the atoms' spin on four Se, its 4 nearest Se (at first 2.40 Å away) move by up to 0.2 Å inwards. At a charge of 0, with three unpaired electrons and 44% of the atoms' spin on four Se, its 4 nearest Se (at first 2.40 Å away) move by up to 0.2 Å inwards. At a charge of +1, with two unpaired electrons and 35% of the atoms' spin on two Se, its 4 nearest Se (at first 2.40 Å away) move by up to 0.1 Å outwards and 0.5 Å inwards, and two Se have formed a bond of 2.43 Å.", "At a charge of +3 it or the atoms near it can rearrange, but the best such structure that was found seems to miss being stable by 0.07 eV (which isn't settled) where it comes nearest: one Se atom nearby moves 2.4 Å, into the empty site, and then has 3 Se at 2.41 to 2.47 Å.", "Where a closed shell's last filled and first empty orbitals lay close in energy and were at least partly localised, our DFT code relaxed it in r²SCAN both without spin and as a triplet. For the charge of +1, where they lay 0.11 eV apart, the triplet was then relaxed in VASP too, and there it lies 0.03 eV lower than the closed shell, and so takes its place. So the spin at +1 is unsure in r²SCAN. No state with opposed spins and no net moment was sought.", "At a charge of 0 and −1 at least one starting structure didn't settle, or rearranged the whole cell, and is left out. At a charge of −1 or above, the vacancy's holes can bond the anions around it in many ways. So further starting structures brought those anions together, or moved one towards the empty site. The most promising new structures, if any, were also relaxed in r²SCAN, and count where it finds them clearly lower. A still lower one isn't ruled out. The spin isn't settled, since with no unpaired electrons the charge of −1 lies only about 0.05 eV higher than with two.", "This method gives each carrier all of its band edge's move from r²SCAN to HSE06, or none of it, though a carrier may really take a part. Carriers that several atoms near the defect share are given none, which may leave the calculated state too low at a charge of +3, +2, +1, 0, −1 and −2. So the energy at a charge of +3, +1, 0 or −1 turns on that, and isn't settled. That leaves the list of stable charges and the levels (+2/+1), (+1/0), (0/−1) and (−1/−2) unsettled.", "These numbers aren't settled, and are only for information. The charges that came out stable are +2, +1, 0, −1, −2 and −3. With the Fermi level at the valence-band top, the formation energy came out at 1.78 eV at a charge of +3, 1.81 eV at +1, 2.21 eV at 0 and 2.97 eV at −1.", "With the Fermi level near enough to the conduction-band bottom its energy is below zero, so it would form until it had pushed the Fermi level back.", "The size correction reaches 2.4 eV, so the energy at a charge of −3 is less sure. Its structure at a charge of +2 isn't described here, and may differ by bonds that are broken or made. Each charge's spin was chosen at a k-point that splits degenerate levels, and in PBEsol unless another came close there or a triplet was run as above, so a higher one may be the true one. Only the nearest neighbours are listed, so longer bonds may be left out.", "Separate calculations, on this crystal or similar ones, suggest that, at a charge of −2, the vacancy may have a lower structure than this search found, in which an atom of another element has left its own site for the empty one. So the values that this is estimated to change most aren't given, and others may be off by some tenths of an eV. The other values and notes are for the structures that were found, which may persist behind a barrier that wasn't calculated."]}, "run_times": {"this_property": ["Our DFT code, r²SCAN single point (8 atoms, 75 k-points): 7 s on 4 vCPUs (AMD EPYC).", "Our DFT code, HSE06 single point with band energies (8 atoms, 75 k-points, bands at 2 k-points): 56 s on 16 vCPUs (AMD EPYC).", "Our DFT code, r²SCAN single point with band energies (8 atoms, 5×5×5 k-mesh, bands at 4 k-points): 12 s on 4 vCPUs (AMD EPYC).", "Our DFT code, r²SCAN DFPT Γ-point phonons, permittivity and Born charges with their ground state (8 atoms, 75 k-points, further k-points of its own for the field's response): 43 s on 16 vCPUs (AMD EPYC).", "pydefect, finite-size charge corrections, 54 runs: 2 to 3 s each on 4 vCPUs, summing to 2.1 min.", "Our DFT code, r²SCAN relaxation of a supercell's atoms, to compare its spins, 2 runs (47 atoms, 1 k-point): 40 s (2 steps) and 2.2 min (spin-polarised, 4 steps) on 4 vCPUs (Intel Xeon).", "Its runs, timed or not, include those on the perfect crystal, and any on an element, but not those behind its hull of competing phases."]}}